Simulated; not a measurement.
{"material": "amorphous Hf₅₁Ba₁₇Al₁₆Ta₁₆ oxide", "family": "amorphous high-κ oxides", "design": {"base": "Hf", "second": "Ba", "second_percent": 17, "third": "Al", "third_percent": 16, "fourth": "Ta", "fourth_percent": 16, "nitrogen": 0}, "nominal_atomic_percent": {"Al": 5.65, "Ba": 6.01, "Hf": 18.02, "O": 64.66, "Ta": 5.65}, "method": "One cell of this glass, which learned potentials quenched from the melt and DFT then relaxed. One cell's values scatter about the glass's. Springs kept the hot anions from pairing. So fast a quench leaves more disorder than a real glass has, and the composition may really crystallise or unmix. VASP then calculated the cells in r²SCAN+rVV10 at one k-point, without spin. A cell counts as relaxed if no force is over 0.15 eV/Å. A learned potential proposes how the ions follow a strain or a field, and directions in which it slides are pinned. That can leave one cell's modulus a fifth too high. The moduli are Voigt's averages, an upper bound. Neighbours are counted within 1.32 times the cation's usual distance to its three nearest anions, and their means are over the cations. The mean bond length averages each kind of bond's median. The formation energy is from the elements' crystals and molecules, whose runs had their own cutoff and k-meshes, with no correction. The electrons' responses are plain r²SCAN's. The spectrum is of independent electrons on a finer mesh, with the empty bands raised by HSE06's shift. Tauc's line is fitted where α is 30,000 to 200,000 per cm, and no gap is given where it ends well below the cells' lowest transitions. The index is at 633 nm, from ε∞ in a finite field, with that spectrum's dispersion.", "check_against_measurements": {"summary": "Against measurements on dense films and bulk glasses of oxides and oxynitrides, this method's mean error, and its root-mean-square error in a change, were: density 1% low and 5% (45 cases); Young's modulus 18% low and 21% (29 cases); index 1% high and 3% (34 cases); dielectric constant κ 3% low and 37% (76 cases); Tauc gap 13% low and 23% (31 cases, and 1 with no value). Over amorphous materials of all sorts, they were 1% high and 2% for 50 bond lengths, and 1% high and 13% for 53 coordination numbers. No formation energy or thermal conductivity was compared.", "properties": {"density": {"bar": "met", "least_change_taken_as_resolved": "12%"}, "Young's modulus": {"bar": "missed, with an error in a change of 21% (23% among films), against a bar of 11% and 64% for predicting no change", "least_change_taken_as_resolved": "26%"}, "refractive index": {"bar": "missed, with an error in a change of 4.1% among films, against a bar of 3.5% and 19% for predicting no change", "least_change_taken_as_resolved": "7%"}, "dielectric constant κ": {"bar": "missed, with an error in a change of 37% (45% among films), against a bar of 15% and 90% for predicting no change", "least_change_taken_as_resolved": "57%"}, "Tauc gap": {"bar": "missed, with an error in a change of 23%, against a bar of 9% and 39% for predicting no change", "least_change_taken_as_resolved": "26%"}, "mean bond length": {"bar": "missed, with an error in a change of 2.7% among films, against a bar of 2% and 22% for predicting no change", "least_change_taken_as_resolved": "4%"}, "mean coordination number": {"bar": "missed, with an error in a change of 13% (15% among films), against a bar of 10% and 69% for predicting no change", "least_change_taken_as_resolved": "17%"}}}, "atoms_in_the_cell": {"Al": 6, "Ba": 6, "Hf": 18, "O": 66, "Ta": 6}, "density_g_per_cm3": 7.292, "youngs_modulus_gpa": 90.336, "mean_coordination": 5.889, "mean_bond_length_angstrom": 2.183, "formation_energy_ev_per_atom": -3.438, "static_dielectric_constant": 13.594, "refractive_index": 1.939, "tauc_gap_ev": 4.938, "bulk_modulus_gpa": 72.787, "shear_modulus_gpa": 34.928, "electronic_dielectric_constant": 3.653, "hse06_gap_between_levels_at_gamma_ev": 4.282, "failures": [], "structure_from_the_learned_potential": {"cubic_cell_side_angstrom": 11.373, "positions_angstrom": {"Al": [[11.025, 7.447, 3.234], [2.906, 9.565, 8.197], [6.749, 1.417, 8.79], [4.124, 1.824, 0.773], [11.288, 10.424, 2.526], [0.266, 8.697, 0.142]], "Ba": [[5.486, 10.845, 6.149], [4.248, 3.701, 6.765], [7.673, 6.727, 4.923], [4.931, 5.26, 0.102], [8.18, 8.034, 1.183], [0.62, 1.1, 7.126]], "Hf": [[3.619, 0.983, 9.264], [9.265, 3.76, 7.856], [8.678, 3.786, 2.715], [0.245, 2.224, 1.105], [7.405, 6.123, 9.099], [4.215, 7.721, 2.51], [2.375, 9.529, 4.689], [11.205, 3.521, 4.596], [8.742, 0.318, 4.136], [1.866, 6.276, 5.144], [8.067, 3.202, 11.159], [1.761, 6.765, 9.064], [5.208, 9.124, 10.356], [0.172, 8.585, 6.801], [3.038, 10.478, 1.272], [2.062, 3.853, 9.726], [10.607, 5.504, 10.642], [7.056, 0.351, 0.882]], "O": [[7.994, 4.765, 1.058], [1.656, 9.734, 0.184], [4.123, 8.688, 0.62], [9.649, 2.186, 3.717], [7.802, 2.535, 7.965], [5.284, 0.806, 1.837], [1.615, 10.738, 3.043], [1.026, 1.766, 4.506], [3.663, 7.871, 8.851], [11.132, 5.991, 1.155], [9.328, 7.453, 3.339], [9.654, 8.958, 7.21], [11.362, 8.697, 1.946], [1.557, 4.355, 5.246], [10.587, 3.331, 6.469], [0.804, 3.87, 0.04], [6.686, 1.208, 4.265], [5.727, 5.904, 7.83], [0.442, 5.081, 9.06], [10.292, 10.559, 3.883], [3.214, 5.981, 2.037], [9.836, 4.804, 3.962], [3.475, 2.677, 10.703], [4.529, 10.259, 8.854], [6.95, 4.475, 9.981], [1.301, 8.764, 8.473], [0.977, 10.173, 6.037], [0.324, 7.324, 10.422], [3.865, 9.699, 2.993], [9.856, 3.051, 1.107], [8.055, 10.929, 2.335], [2.292, 11.199, 8.448], [0.916, 6.145, 3.254], [1.14, 6.741, 7.003], [6.662, 10.053, 11.253], [7.402, 2.295, 1.748], [11.027, 0.275, 1.291], [10.245, 9.64, 11.005], [6.267, 7.489, 10.096], [9.588, 3.782, 9.861], [5.968, 8.207, 6.447], [6.037, 7.256, 2.691], [2.307, 5.688, 11.057], [2.478, 2.482, 8.323], [7.886, 10.314, 5.538], [3.024, 7.686, 4.153], [0.362, 1.435, 10.526], [4.054, 2.423, 4.086], [0.528, 8.013, 4.798], [2.601, 1.279, 1.743], [6.844, 3.969, 3.701], [3.201, 0.056, 5.017], [7.335, 11.193, 8.198], [3.792, 6.114, 5.93], [1.076, 3.556, 2.508], [6.552, 1.772, 10.54], [9.0, 6.565, 10.253], [4.783, 3.242, 1.627], [10.121, 11.298, 8.699], [3.086, 5.185, 8.676], [9.562, 0.694, 6.158], [8.509, 5.514, 7.485], [5.134, 1.52, 8.081], [8.813, 0.961, 11.074], [3.946, 0.179, 11.163], [3.364, 9.014, 6.511]], "Ta": [[10.365, 0.095, 10.561], [2.587, 1.257, 3.745], [4.614, 7.249, 7.172], [5.857, 2.457, 3.112], [8.833, 10.701, 7.152], [1.48, 5.239, 1.545]]}}, "structure_relaxed_by_dft": {"cubic_cell_side_angstrom": 11.302, "positions_angstrom": {"Al": [[11.016, 7.202, 3.028], [2.779, 9.453, 8.166], [6.698, 1.448, 8.732], [4.09, 1.836, 0.731], [11.208, 10.325, 2.541], [0.259, 8.654, 0.129]], "Ba": [[5.405, 10.72, 6.143], [4.096, 3.627, 6.671], [7.704, 6.828, 4.916], [4.701, 5.216, 11.004], [8.126, 8.103, 1.173], [0.558, 1.025, 7.048]], "Hf": [[3.532, 0.957, 9.185], [9.325, 3.828, 7.873], [8.759, 3.801, 2.671], [0.361, 2.129, 1.106], [7.359, 6.165, 9.021], [4.268, 7.664, 2.482], [2.368, 9.419, 4.643], [11.227, 3.515, 4.591], [8.65, 0.385, 4.144], [1.936, 6.225, 5.159], [8.096, 3.135, 11.042], [1.567, 6.67, 9.017], [5.143, 9.147, 10.281], [0.103, 8.475, 6.667], [2.994, 10.387, 1.247], [1.814, 3.751, 9.617], [10.358, 5.467, 10.804], [6.998, 0.41, 0.859]], "O": [[8.644, 4.838, 0.878], [1.656, 9.681, 0.061], [4.102, 8.631, 0.614], [9.585, 2.252, 3.801], [7.872, 2.561, 8.078], [5.261, 0.895, 1.829], [1.612, 10.663, 3.019], [1.004, 1.711, 4.481], [3.521, 7.794, 8.902], [11.13, 6.051, 1.336], [9.331, 7.431, 3.27], [9.502, 8.832, 7.058], [0.068, 8.636, 1.927], [1.678, 4.283, 5.282], [10.586, 3.345, 6.455], [0.701, 3.875, 0.116], [6.653, 1.345, 4.187], [5.529, 5.702, 8.023], [0.219, 5.027, 9.041], [10.22, 10.57, 3.885], [3.299, 5.934, 1.908], [9.949, 4.848, 3.874], [3.312, 2.626, 10.611], [4.432, 10.2, 8.736], [7.019, 4.551, 10.052], [1.166, 8.649, 8.389], [0.978, 10.071, 5.996], [0.226, 7.233, 10.436], [3.852, 9.642, 2.966], [9.852, 2.748, 1.215], [8.01, 10.95, 2.317], [2.161, 11.069, 8.482], [1.09, 6.021, 3.284], [1.014, 6.622, 6.934], [6.613, 10.043, 11.186], [7.353, 2.449, 1.644], [11.022, 0.182, 1.225], [10.131, 9.561, 10.949], [6.182, 7.519, 9.987], [9.639, 3.679, 9.871], [6.034, 8.089, 6.772], [6.107, 7.321, 2.751], [2.171, 5.62, 10.94], [2.376, 2.411, 8.228], [7.774, 10.259, 5.471], [3.112, 7.599, 4.128], [0.386, 1.461, 10.413], [4.023, 2.469, 4.01], [0.609, 7.938, 4.693], [2.575, 1.247, 1.693], [6.876, 4.1, 3.56], [3.181, 0.051, 4.993], [7.239, 11.13, 8.166], [3.837, 6.077, 5.957], [1.193, 3.468, 2.524], [6.461, 1.793, 10.476], [8.93, 6.643, 10.14], [4.727, 3.308, 1.518], [10.055, 11.131, 8.623], [2.885, 5.086, 8.607], [9.419, 0.718, 6.159], [8.437, 5.508, 7.421], [5.077, 1.531, 8.024], [8.743, 0.944, 10.934], [3.956, 0.156, 11.082], [3.317, 8.867, 6.504]], "Ta": [[10.324, 0.075, 10.488], [2.582, 1.25, 3.707], [4.569, 7.15, 7.309], [5.818, 2.6, 3.028], [8.724, 10.608, 7.115], [1.552, 5.165, 1.548]]}}, "run_times": ["melt and quench on the learned potential PET-MAD-S 1.6 (with VASP's single points, to correct its pressure), 6 runs (96 to 102 atoms): 6,285 to 9,262 s each on 4 vCPUs (AMD EPYC).", "r²SCAN+rVV10 relaxation in VASP, 6 runs (96 to 102 atoms): 331 to 1,848 s each on 16 vCPUs (AMD EPYC, Intel Xeon).", "r²SCAN response to a field in VASP, 4 runs (96 to 102 atoms): 1,031 to 2,199 s each on 16 vCPUs (AMD EPYC, Intel Xeon).", "r²SCAN+rVV10 force constants in VASP, 4 runs (96 to 102 atoms): 331 to 863 s each on 16 vCPUs (AMD EPYC).", "r²SCAN+rVV10 elastic constants in VASP, 6 runs (96 to 102 atoms): 909 to 2,317 s each on 16 vCPUs (AMD EPYC, Intel Xeon).", "HSE06 levels in VASP, 4 runs (96 to 102 atoms): 159 to 430 s each on 16 vCPUs (AMD EPYC, Intel Xeon).", "r²SCAN optical spectrum in VASP, 4 runs (96 to 102 atoms): 336 to 845 s each on 16 vCPUs (AMD EPYC)."]}